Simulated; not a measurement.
{"formula": "CdS", "space_group": "P6_3mc", "property": "the elastic constants, and the bulk, shear and Young's moduli, in a hybrid", "method": {"name": "small strains in a hybrid, starting from the crystal as relaxed in HSEsol", "program": "dft", "run_in": "HSEsol", "as_run": ["The DFT code strained the relaxed crystal in HSEsol. Its stresses are corrected for a coarse k-mesh by runs of r²SCAN."], "in_general": "The crystal is strained slightly along each independent direction, in the hybrid that relaxed it and its own magnetic order. Each cell's atoms are relaxed on a coarse k-mesh, and r²SCAN's change of stress on a fine one corrects for that, except in a magnetic or correlated insulator, or where a strain nearly closes r²SCAN's gap. The moduli are Hill's means at 0 K. The DFT code relaxes the crystal and each strained cell's atoms, and gives the stresses. Our own scripts combine them and fit the constants."}, "notes": ["The DFT code strained the relaxed crystal in HSEsol. Its stresses are corrected for a coarse k-mesh by runs of r²SCAN."], "values": {"bulk_modulus_in_GPa": 65, "shear_modulus_in_GPa": 19, "Young's_modulus_in_GPa": 51}, "structure": {"cell": {"a": 4.122, "c": 6.693}, "sites": [["Cd", "2b", "1/3", "2/3", 0], ["S", "2b", "1/3", "2/3", 0.377]], "relaxed_in": "HSEsol", "starting_structure": "a measured one from the Crystallography Open Database"}, "notes_on_the_results": {"notes": ["Elastic constants in GPa (atoms relaxed under strains of about 1%, x along a and y in the plane of a and b): C₁₁ = 91.7, C₁₂ = 55.2, C₁₃ = 47.8, C₃₃ = 99.8, C₄₄ = 16.4.", "A polycrystal, by Hill's mean: bulk modulus 65.0 GPa, shear modulus 18.8 GPa, Young's modulus 51.4 GPa, Poisson's ratio 0.37.", "Held at the hybrid's lattice and not its own, and with its atoms relaxed, r²SCAN gives a bulk modulus of 69.2 GPa and a shear modulus of 15.4 GPa."]}, "run_times": {"this_calculation": ["r²SCAN relaxation in a fixed cell for the elastic constants, 5 runs (4 atoms, 245 k-points): from 4 s (1 step) to 21 s (3 steps) on 4 vCPUs (AMD EPYC), summing to 60 s.", "HSEsol relaxation in a fixed cell for the elastic constants, 4 runs (4 atoms, 75 k-points): from 13 s (2 steps) to 43 s (3 steps) on 16 vCPUs (AMD EPYC), summing to 1.9 min.", "r²SCAN single point for the elastic constants, 8 runs (4 atoms): from 2 s (75 k-points) to 5 s (245 k-points) on 4 vCPUs (AMD EPYC), summing to 26 s.", "Together these used 35 vCPU-minutes."]}}